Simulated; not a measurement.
{"formula": "Pd9ZnAl2", "space_group": "P4/mmm", "property": "electric field gradients and quadrupole couplings", "method": {"name": "r²SCAN", "program": "our DFT code", "known_error": "In our tests on 74 crystals, 83 quadrupole couplings of various elements lay typically 10% from the measured ones, and within 25% four times in five, though small ones can be far off."}, "notes": ["The gradients are for atoms at rest. Vzz is the tensor's principal value of largest size. A coupling is the size of eQVzz/h, for the isotope's tabulated quadrupole moment Q (Stone, IAEA, INDC(NDS)-0833, 2021). A site's number counts its element's sites in the structure's order."], "caution": "Some of these results are doubtful; see the notes after them.", "values": {"sites": {"Pd1": {"Vzz_1e21_V_per_m2": -0.93, "asymmetry": 0.0, "isotope": "105Pd", "quadrupole_coupling_size_MHz": 14.9, "highest_NQR_line_MHz": 4.47}, "Pd2": {"Vzz_1e21_V_per_m2": -4.5, "asymmetry": 0.15, "isotope": "105Pd", "quadrupole_coupling_size_MHz": 71.9, "highest_NQR_line_MHz": 21.5}, "Pd3": {"Vzz_1e21_V_per_m2": -3.91, "asymmetry": 0.0, "isotope": "105Pd", "quadrupole_coupling_size_MHz": 62.4, "highest_NQR_line_MHz": 18.7}, "Pd4": {"Vzz_1e21_V_per_m2": -2.31, "asymmetry": 0.17, "isotope": "105Pd", "quadrupole_coupling_size_MHz": 36.9, "highest_NQR_line_MHz": 11.0}, "Zn": {"Vzz_1e21_V_per_m2": 0.45, "asymmetry": 0.0, "isotope": "67Zn", "quadrupole_coupling_size_MHz": 1.34, "highest_NQR_line_MHz": 0.402}, "Al": {"Vzz_1e21_V_per_m2": -0.12, "asymmetry": 0.0, "Vzz_axis": "along c", "isotope": "27Al", "quadrupole_coupling_size_MHz": 0.424, "highest_NQR_line_MHz": 0.127}}}, "structure": {"cell": {"a": 3.873, "c": 11.616}, "sites": [["Pd", "1a", 0, 0, 0], ["Pd", "2e", 0, 0.5, 0.5], ["Pd", "2g", 0, 0, 0.3347], ["Pd", "4i", 0, 0.5, 0.1687], ["Zn", "1c", 0.5, 0.5, 0], ["Al", "2h", 0.5, 0.5, 0.3315]], "relaxed_in": "r²SCAN", "starting_structure": "a calculated one from the Alexandria database"}, "ground_state": {"method": "r²SCAN", "program": "our DFT code", "energy_above_hull_meV_per_atom": 55, "magnetic_order": "none"}, "notes_on_the_results": {"notes": ["By Löwdin's projections, Al's p orbital along the axis of Vzz holds 0.71 electrons, and the two across it 0.68 each on average. These counts move charge from anions to cations, so they compare only between sites with like neighbours, and to about 0.03 electron. In our tests an imbalance of under 0.2 electron followed the gradient poorly.", "The gradient at Pd1, Pd2, Pd3 and Pd4 is what is left of large parts that cancel. In our repeats of gradients over 0.3 × 10²¹ V/m² that passed our other checks, our DFT code's and VASP's sizes differed by over a quarter at 3 of 36 sites of Pd and 12 of 55 of Pt.", "At Pd1, Pd2, Pd3, Pd4 and Zn, a coarser mesh of k-points may change the gradient by up to a quarter, or by 0.04 × 10²¹ V/m² where it is small."]}, "run_times": {"this_property": ["Our DFT code, r²SCAN single point with electric field gradients (12 atoms, 1,152 k-points): 8 s on 16 vCPUs (AMD EPYC).", "Our DFT code, r²SCAN single point with electric field gradients (12 atoms, 486 k-points): 27 s on 4 vCPUs (Intel Xeon).", "Our DFT code, r²SCAN single point (12 atoms, 486 k-points): 24 s on 4 vCPUs (AMD EPYC).", "Together these used 5.5 vCPU-minutes."]}}